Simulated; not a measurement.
{"reaction": "ZrCl3(OMe) → ZrCl3 + OMe", "what": "Loss of OMe from trichloro(methoxo)zirconium as a radical, in the gas", "ligands": {"OMe": "methoxo"}, "about": "Each species is calculated as one uncharged molecule in vacuum, in its lowest form found, whatever its form in a real solid, liquid or vapour. Molecules are chosen to fill series, and some have never been made.", "series": ["Loss of OMe from MCl3(OMe) as a radical, in the gas", "Loss of X from ZrCl3X as a radical, in the gas", "Loss of OMe from Zr(OMe)Z3 as a radical, in the gas", "Loss of OMe from Zr(OMe)ₙCl₄₋ₙ as a radical, in the gas"], "method": {"program": "The DFT code, in Gaussian basis sets, with all electrons and scalar relativity (X2C).", "structures": "Shapes, conformers and spins were searched with the learned potential OrbMol-v2. The lowest few of each spin were then relaxed in PBE0-D3(BJ), which also gave the harmonic vibrations. That used x2c-TZVPPall on C and H, and the energies' basis on other atoms.", "energies": "Single points on those structures, each with a search for lower electronic states, in x2c-TZVPPall (quadruple zeta from K on) with added diffuse functions, and with no counterpoise correction. Open shells are unrestricted, and so is a singlet where that lowers it. Each species has the spin that is lowest in ωB97M-V, which is the main method. ωB97M(2) is a double hybrid. Its second-order term can fail badly for a partly filled d shell, above all in the first row.", "CCSD(T)": "On restricted Hartree–Fock orbitals, in x2c-TZVPPall, plus MP2's change on going to x2c-QZVPPall with added diffuse functions. Hf to Hg instead have cc-pwCVTZ-PP and cc-pwCVQZ-PP, with core potentials. The valence is correlated, with any shells just under it, and the rest is frozen. It isn't extrapolated to a complete basis.", "thermal_terms": "An ideal gas at 1 bar, of rigid rotors with PBE0-D3(BJ)'s unscaled harmonic vibrations. The entropy of modes under about 100 cm⁻¹ is damped by Grimme's formula. Only one conformer counts, so entropies and free energies of floppy molecules are rough. All the methods share these terms, and the spin–orbit shift.", "charges_and_bond_orders": "Intrinsic charges and spin populations come from the DFT code's own form of intrinsic atomic orbitals, and bond orders are Wiberg–Mayer indices in similar orbitals.", "spin_orbit_coupling": "Its shift is that of self-consistent two-component PBE0, in a triple-zeta basis with spin–orbit core potentials on heavy atoms. A light degenerate radical has its first-order lowering instead, and a free F, Cl or Br atom has its hydride's shift plus that lowering (an atom's from the DFT code's built-in PBE atom)."}, "check_against_measurements": "This reaction counts as unchecked, as the check had too few cases like it. On 30 measured transition metals' bond enthalpies (nearly all to F, Cl or methyl, and none of them to Zr or Hf), ωB97M-V is off by a mean of 18 kJ/mol (4.8%), and passes the marks that were set beforehand.", "check_of_the_search": "Of 139 random reactions that were searched again, with 2.5 times the effort and other random starts, 0 of 263 species and 2 of 32 saddles came out over 4 kJ/mol lower. The largest fall in a barrier was 41 kJ/mol (13%). The reaction enthalpies moved by a mean of 0.1 kJ/mol (0.04%). That leaves out 1 whose repeat hadn't ended.", "products_less_reactants": {"enthalpy_at_298_K_kJ_per_mol": {"ωB97M-V": 478.2, "PBE0-D3(BJ)": 466.5, "r²SCAN-D4": 466.5, "ωB97M(2)": 487.5, "CCSD(T)": 490.5}, "agreement": "The 5 values agree on its sign. They span 24 kJ/mol, or 5% of ωB97M-V's.", "its_parts_kJ_per_mol": {"ωB97M-V electronic energy": 493.0, "spin–orbit shift": -0.9, "PBE0-D3(BJ) zero-point energy": -15.0, "heating to 298 K": 1.2}, "PBE0-D3(BJ)_entropy_at_298_K_J_per_mol_K": 163, "ωB97M-V_Gibbs_energy_at_1_bar_kJ_per_mol": {"298 K": 430, "500 K": 395, "700 K": 360}, "D3(BJ)_dispersion's_part_of_PBE0's_value_kJ_per_mol": 8.3}, "the_broken_bond_in_PBE0-D3(BJ)": {"ligand": "OMe", "distances_Å": {"Zr–O": 1.863}, "bond_order": 1.17, "relaxed_force_constant_N_per_m": 469, "ligand's_intrinsic_charge_e": -0.24, "ligand's_Bader_charge_e": -0.55, "electronic_energy_to_part_the_unrelaxed_fragments_kJ_per_mol": 507, "their_relaxation_afterwards_kJ_per_mol": {"the rest": -21, "the ligand": -6}}, "ceilings_on_the_rate": {"method": "A rough ceiling, as no path was searched: the equilibrium constant, times the rate at which the two products would rejoin if every collision of hard spheres 5 Å across did so, and at most kT/h. A barrier to rejoining, a change of spin or the need to line up makes the real rate lower, perhaps by powers of ten. It's the forward rate alone, in the high-pressure limit, so a small molecule at a reactor's pressure can be far slower, and a surface far faster. The rates aren't checked against measurements, and an error of 10 kJ/mol changes one 8-fold at 300 °C. The methods share their entropies, whose error can be tenfold too, and isn't in the spread.", "200 °C": {"log10_of_the_rate_per_s": {"ωB97M-V": -34.2, "PBE0-D3(BJ)": -32.9, "r²SCAN-D4": -32.9, "ωB97M(2)": -35.2, "CCSD(T)": -35.6}, "spread_across_methods_in_powers_of_ten": 2.6, "in_ωB97M-V": {"set_by": "the products' parting", "ΔH_kJ_per_mol": 477, "log10_of_the_prefactor_of_exp(−ΔH/RT)_per_s": 18.4}}, "300 °C": {"log10_of_the_rate_per_s": {"ωB97M-V": -25.0, "PBE0-D3(BJ)": -23.9, "r²SCAN-D4": -23.9, "ωB97M(2)": -25.8, "CCSD(T)": -26.1}, "spread_across_methods_in_powers_of_ten": 2.2, "in_ωB97M-V": {"set_by": "the products' parting", "ΔH_kJ_per_mol": 476, "log10_of_the_prefactor_of_exp(−ΔH/RT)_per_s": 18.4}}, "400 °C": {"log10_of_the_rate_per_s": {"ωB97M-V": -18.5, "PBE0-D3(BJ)": -17.6, "r²SCAN-D4": -17.6, "ωB97M(2)": -19.2, "CCSD(T)": -19.5}, "spread_across_methods_in_powers_of_ten": 1.9, "in_ωB97M-V": {"set_by": "the products' parting", "ΔH_kJ_per_mol": 475, "log10_of_the_prefactor_of_exp(−ΔH/RT)_per_s": 18.3}}}, "species": [{"species": "ZrCl3(OMe)", "name": "trichloro(methoxo)zirconium", "formula": "CH3Cl3OZr", "spin": "singlet", "starts_relaxed": {"by the learned potential": 16, "by DFT, until clearly higher": 1}, "in_PBE0-D3(BJ)": {"bonds_to_the_centre": [{"ligand": "Cl", "count": 3, "distances_Å": {"Zr–Cl": 2.343}, "bond_order": 0.98, "relaxed_force_constant_N_per_m": 230, "ligand's_intrinsic_charge_e": -0.38}, {"ligand": "OMe", "count": 1, "distances_Å": {"Zr–O": 1.863}, "bond_order": 1.17, "relaxed_force_constant_N_per_m": 469, "ligand's_intrinsic_charge_e": -0.24}], "angles_degrees": {"Cl–Zr–Cl": [111], "Cl–Zr–O": [108]}, "centre's_charge_e": {"intrinsic": 1.37, "Bader": 2.45}, "dipole_moment_D": 3.45, "highest_filled_level_eV": -9.17, "orbital_gap_eV": 7.32, "zero_point_energy_kJ_per_mol": 119.1, "entropy_at_298_K_J_per_mol_K": 412, "strongest_harmonic_infrared_bands_[cm⁻¹,km/mol]": [[414, 260], [554, 58], [1213, 509], [3040, 59], [3122, 29]], "atoms_Å": "Zr 0.000 0.000 0.000; Cl -1.062 0.653 -1.984; Cl -0.245 1.645 1.650; Cl 2.266 -0.454 -0.385; C -1.420 -2.735 1.067; O -0.811 -1.563 0.610; H -1.710 -2.616 2.112; H -0.723 -3.571 0.980; H -2.309 -2.945 0.469"}}, {"species": "ZrCl3", "name": "zirconium trichloride", "formula": "Cl3Zr", "spin": "doublet", "⟨S²⟩_in_ωB97M-V": 0.751, "starts_relaxed": {"by the learned potential": 16, "by DFT, until clearly higher": 5}, "in_PBE0-D3(BJ)": {"bonds_to_the_centre": [{"ligand": "Cl", "count": 3, "distances_Å": {"Zr–Cl": 2.327}, "bond_order": 1.03, "relaxed_force_constant_N_per_m": 235, "ligand's_intrinsic_charge_e": -0.36}], "angles_degrees": {"Cl–Zr–Cl": [120]}, "centre's_charge_e": {"intrinsic": 1.07, "Bader": 1.92}, "centre's_intrinsic_spin_population": 1.05, "dipole_moment_D": 0.0, "highest_filled_level_eV": -6.25, "orbital_gap_eV": 3.61, "zero_point_energy_kJ_per_mol": 8.6, "entropy_at_298_K_J_per_mol_K": 342, "strongest_harmonic_infrared_bands_[cm⁻¹,km/mol]": [[423, 245]], "atoms_Å": "Zr 0.000 0.000 0.000; Cl 0.529 -2.262 0.126; Cl -2.108 0.664 -0.728; Cl 1.581 1.598 0.600"}}, {"species": "OMe", "name": "methoxyl radical", "formula": "CH3O", "smiles": "C[O]", "spin": "doublet", "⟨S²⟩_in_ωB97M-V": 0.754}], "run_times": ["search over shapes, conformers and spins, with the learned potential OrbMol-v2, 3 runs (4 to 9 atoms): 11 to 19 s each on 4 vCPUs (AMD EPYC).", "PBE0-D3(BJ) relaxations and vibrations, in the DFT code, 3 runs (4 to 9 atoms): 26 to 356 s each on 4 vCPUs (AMD EPYC).", "single points in four functionals, with PBE0's charges and bond orders, in the DFT code, 3 runs (4 to 9 atoms): 17 to 121 s each on 4 vCPUs (AMD EPYC).", "PBE0 single points without and with spin–orbit coupling, in the DFT code, 3 runs (4 to 9 atoms): 7 to 27 s each on 4 vCPUs (AMD EPYC).", "CCSD(T) in a triple-zeta basis, and MP2 in a quadruple-zeta one, in the DFT code (9 atoms): 68 s on 16 vCPUs (AMD EPYC).", "CCSD(T) in a triple-zeta basis, and MP2 in a quadruple-zeta one, in the DFT code (4 atoms): 82 s on 8 vCPUs (AMD EPYC).", "CCSD(T) in a triple-zeta basis, and MP2 in a quadruple-zeta one, in the DFT code (5 atoms): 16 s on 4 vCPUs (AMD EPYC).", "PBE0-D3(BJ) single points of the two unrelaxed fragments, in the DFT code (4 atoms): 15 s on 4 vCPUs (AMD EPYC)."]}